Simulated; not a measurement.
{"formula": "LiMnI3", "space_group": "C2/m", "property": "band gap", "method": {"name": "HSE06, without phonons or spin–orbit coupling, but for the values that name the coupling", "program": "dft", "known_error": "We have no test on such salts of divalent manganese, and in our tests on ten ionic halides without moments, to which it gave 4 to 6 eV, HSE06 was 1.1 to 2.6 eV narrower than the measured band gap."}, "notes": ["Whether the gap is direct is judged in the zone of the magnetic cell, which is twice as large as the crystal's primitive cell and folds its bands.", "Excitations within a partly filled d shell can absorb light far below this gap.", "That is with the moments along c, and is only an estimate, since a magnet's band edges may be other states in the two methods.", "The remaining notes are on the crystal's structure and ground state.", "r²SCAN+U+rVV10 can choose the wrong magnetic order, or give one to a crystal that really has none."], "caution": "The crystal's structure or ground state is in some doubt; see the notes after the results.", "values": {"band_gap_eV": 4.19, "gap_type": "indirect", "least_direct_gap_eV": 4.22, "band_gap_with_spin_orbit_eV": 3.99, "sizes_of_the_largest_moments_within_atomic_spheres_μB": {"Mn": 4.51}}, "structure": {"cell": {"a": 14.365, "b": 4.244, "c": 11.708, "beta": 94.16}, "sites": [["Li", "4i", 0.1546, 0, 0.3985], ["Mn", "4i", 0.4267, 0, 0.2064], ["I", "4i", 0.1345, 0, 0.9226], ["I", "4i", 0.354, 0, 0.4166], ["I", "4i", 0.3853, 0, 0.7594]], "relaxed_in": "r²SCAN+U+rVV10 (U = 1.7 eV on Mn)", "starting_structure": "a calculated one from the Alexandria database"}, "ground_state": {"method": "r²SCAN+U+rVV10", "program": "dft", "energy_above_hull_meV_per_atom": 57, "band_gap_eV": 3.53, "band_gap_with_spin_orbit_eV": 3.34, "magnetic_order": "antiferromagnetic"}, "notes_on_the_results": {"notes": ["The gap with spin–orbit coupling is HSE06's, less the 0.20 eV that the coupling takes from the gap in r²SCAN+U+rVV10 on this structure.", "The remaining notes are on the crystal's structure and ground state.", "Learned potentials relaxed some other structures of this formula and put them higher, and DFT didn't calculate them, so one may still be lower.", "The ground state's band edges weren't searched for again with spin–orbit coupling, so its gap with that may be too wide."]}, "run_times": {"this_property": ["HSE06 single point with band energies (20 atoms, 8 k-points, bands at 6 k-points, spin-polarised): 61 s on 32 vCPUs (AMD EPYC)."]}}